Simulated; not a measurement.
{"formula": "Ba3Lu4O9", "space_group": "R32", "property": "self-trapping of a carrier as a small polaron", "of": {"carrier": "hole"}, "method": {"name": "r²SCAN supercell at one k-point, searched from several distortions in PBEsol, with the carrier's self-interaction avoided by taking its energy from an orbital of the distorted, neutral cell and its forces from a run with a twentieth of it, and corrected for the cell's size", "program": "VASP 6.6.1, with our DFT code for the permittivities, and pydefect 0.10.1 for the correction", "known_error": "In 34 cases in oxides and halides, of which only three were free holes, it agreed with measurement on whether a carrier traps itself."}, "notes": ["The remaining notes are on the crystal's structure and ground state.", "The gap in r²SCAN is typically 20 to 30% too narrow, by our tests."], "caution": "Some of these results are doubtful; see the notes after them.", "structure": {"cell": {"a": 5.999, "c": 24.889}, "sites": [["Ba", "3a", 0, 0, 0], ["Ba", "6c", 0, 0, 0.4183], ["Lu", "6c", 0, 0, 0.157], ["Lu", "6c", 0, 0, 0.2819], ["O", "9d", 0.5498, 0, 0], ["O", "18f", 0.0121, 0.4611, 0.4436]], "relaxed_in": "r²SCAN", "starting_structure": "a calculated one from the Open Quantum Materials Database"}, "values": {"trapping_energy_eV": null}, "ground_state": {"method": "r²SCAN", "program": "our DFT code", "energy_above_hull_meV_per_atom": 8, "magnetic_order": "none"}, "notes_on_the_results": {"notes": ["The perfect crystal gains by a distortion that a defect or a carrier set off in another calculation, so it is probably unstable at 0 K, and these numbers are for the undistorted form.", "The supercell has 64 atoms, and its images lie 10.8 Å apart. In that cell, at one mean-value k-point, away from Γ, VASP relaxed six starting distortions with PBEsol, and then with r²SCAN the three lowest that stayed localised. In r²SCAN, at that k-point, the undistorted cell's highest filled orbital is 59% on O and 40% on Lu, counting only what lies within spheres about the atoms. The hole's level is the energy of the highest filled orbital of the distorted, neutral cell.", "Self-trapping energy: not settled, since r²SCAN puts Lu's 4f levels so high that they make much of the valence-band top, from which the hole's energy is counted.", "In the lowest state whose relaxation finished in r²SCAN, the hole traps itself and gains 0.41 eV over a free one at the valence-band top, and its level lies 1.32 eV above that edge. These numbers, and the structure below, are only for information and may be wrong.", "The carrier is shared by two O, which close from 2.81 to 2.54 Å and hold 30% of its orbital each.", "These energies already include pydefect's correction for the cell's small size, mostly for the ions' polarisation beyond it. It lowers the hole's energy by 0.41 eV and deepens its level by 0.82 eV, but those parts depend on the supercell. The correction uses a high-frequency permittivity of 4.0 to 4.1 by axis, and a static permittivity of 21 to 58 by axis.", "The remaining notes are on the crystal's structure and ground state.", "The crystal lies 8 meV per atom above another structure of this formula, one from the Materials Project in space group R3."]}, "run_times": {"this_property": ["Our DFT code, r²SCAN single point (16 atoms, 49 k-points): 8 s on 4 vCPUs (AMD EPYC).", "Our DFT code, r²SCAN DFPT Γ-point phonons, permittivity and Born charges with their ground state (16 atoms, 49 k-points, further k-points of its own for the field's response): 56 s on 16 vCPUs (AMD EPYC).", "pydefect, finite-size charge corrections, 9 runs: 2 to 7 s each on 4 vCPUs (AMD EPYC), summing to 38 s."]}}